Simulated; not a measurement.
{"reaction": "RuF3 + SiH4 → RuHF2 + SiH3F", "what": "Exchange of F in ruthenium trifluoride with SiH4, giving the hydride and SiH3–F, in the gas", "about": "Each species is calculated as one uncharged molecule in vacuum, in its lowest form found, whatever its form in a real solid, liquid or vapour. Molecules are chosen to fill series, and some have never been made.", "series": ["Exchange of F in MF3 with SiH4, giving the hydride and SiH3–F, in the gas", "Exchange of X in RuX3 with SiH4, giving the hydride and SiH3–X, in the gas", "Exchange of F in RuF3 with a co-reactant, in the gas"], "method": {"program": "The DFT code, in Gaussian basis sets, with all electrons and scalar relativity (X2C).", "structures": "Shapes, conformers and spins were searched with the learned potential OrbMol-v2. The lowest few of each spin were then relaxed in PBE0-D3(BJ), which also gave the harmonic vibrations. That used x2c-TZVPPall on C and H, and the energies' basis on other atoms.", "energies": "Single points on those structures, each with a search for lower electronic states, in x2c-TZVPPall (quadruple zeta from K on) with added diffuse functions, and with no counterpoise correction. Open shells are unrestricted, and so is a singlet where that lowers it. Each species has the spin that is lowest in ωB97M-V, which is the main method. ωB97M(2) is a double hybrid. Its second-order term can fail badly for a partly filled d shell, above all in the first row.", "CCSD(T)": "On restricted Hartree–Fock orbitals, in x2c-TZVPPall, plus MP2's change on going to x2c-QZVPPall with added diffuse functions. Hf to Hg instead have cc-pwCVTZ-PP and cc-pwCVQZ-PP, with core potentials. The valence is correlated, with any shells just under it, and the rest is frozen. It isn't extrapolated to a complete basis.", "thermal_terms": "An ideal gas at 1 bar, of rigid rotors with PBE0-D3(BJ)'s unscaled harmonic vibrations. The entropy of modes under about 100 cm⁻¹ is damped by Grimme's formula. Only one conformer counts, so entropies and free energies of floppy molecules are rough. All the methods share these terms, and the spin–orbit shift.", "charges_and_bond_orders": "Intrinsic charges and spin populations come from the DFT code's own form of intrinsic atomic orbitals, and bond orders are Wiberg–Mayer indices in similar orbitals.", "spin_orbit_coupling": "Its shift is that of self-consistent two-component PBE0, in a triple-zeta basis with spin–orbit core potentials on heavy atoms. A light degenerate radical has its first-order lowering instead, and a free F, Cl or Br atom has its hydride's shift plus that lowering (an atom's from the DFT code's built-in PBE atom)."}, "check_against_measurements": "This reaction counts as unchecked, as the check had too few cases like it. On 30 measured exchange enthalpies (nearly all the mean, per ligand, of replacing all of a centre's halides, methyls or hydrides with HF or water), ωB97M-V is off by a mean of 5 kJ/mol (11%), and passes the marks that were set beforehand.", "check_of_the_search": "Of 139 random reactions that were searched again, with 2.5 times the effort and other random starts, 0 of 263 species and 2 of 32 saddles came out over 4 kJ/mol lower. The largest fall in a barrier was 41 kJ/mol (13%). The reaction enthalpies moved by a mean of 0.1 kJ/mol (0.04%). That leaves out 1 whose repeat hadn't ended.", "products_less_reactants": {"enthalpy_at_298_K_kJ_per_mol": {"ωB97M-V": -159.5, "PBE0-D3(BJ)": -153.9, "r²SCAN-D4": -147.4, "ωB97M(2)": -155.9, "CCSD(T)": -177.2}, "agreement": "The 5 values agree on its sign. They span 30 kJ/mol, or 19% of ωB97M-V's.", "its_parts_kJ_per_mol": {"ωB97M-V electronic energy": -160.7, "spin–orbit shift": 0.8, "PBE0-D3(BJ) zero-point energy": 1.6, "heating to 298 K": -1.2}, "PBE0-D3(BJ)_entropy_at_298_K_J_per_mol_K": 8, "ωB97M-V_Gibbs_energy_at_1_bar_kJ_per_mol": {"298 K": -162, "500 K": -163, "700 K": -165}, "D3(BJ)_dispersion's_part_of_PBE0's_value_kJ_per_mol": 0.1}, "barrier": {"path": "One step, in the reactant's spin, in which one molecule of silane passes a hydrogen to the centre and takes the ligand, through a four-membered ring. No other mechanism was searched, and one may be faster. Oxidative addition followed by reductive elimination, a common path on a centre with d electrons to spare, wasn't searched.", "search": "It's the lowest found in 16 tries with the learned potential OrbMol-v2, refined in PBE0-D3(BJ). It was followed downhill to both sides in PBE0-D3(BJ) too.", "check_against_measurements": "This kind of step is unchecked, as the check had no such case. A check on 9 measured activation energies (of β-hydride elimination from alkyls of B, Al and Ga, and of the decay of SiH4, Si2H6 and GeH4) missed its marks, as only 5 gave a saddle in PBE0. With ωB97M-V added for such saddles, 9 of the same cases give one, and ωB97M-V is off by a mean of 10 kJ/mol (6.3%), and most on Si2H6, whose saddle lies under its products. Its changes between like molecules are 83% off, and too few are clear for a verdict.", "notes": ["The saddle lies below the separate reactants, which first bind to each other."], "from_the_separate_reactants_to_the_saddle_without_tunnelling": {"enthalpy_at_298_K_kJ_per_mol": {"ωB97M-V": -35.4, "PBE0-D3(BJ)": -39.1, "r²SCAN-D4": -40.1, "ωB97M(2)": -33.4, "CCSD(T)": -40.3}, "agreement": "The 5 values agree on its sign. They span 7 kJ/mol, or 19% of ωB97M-V's.", "its_parts_kJ_per_mol": {"ωB97M-V electronic energy": -38.9, "spin–orbit shift": 0.0, "PBE0-D3(BJ) zero-point energy": 7.0, "heating to 298 K": -3.5}, "PBE0-D3(BJ)_entropy_at_298_K_J_per_mol_K": -139, "ωB97M-V_Gibbs_energy_at_1_bar_kJ_per_mol": {"298 K": 6, "500 K": 35, "700 K": 64}, "D3(BJ)_dispersion's_part_of_PBE0's_value_kJ_per_mol": -8.7}, "saddle_in_PBE0-D3(BJ)": {"imaginary_wavenumber_cm⁻¹": 265, "breaking": [{"bond": "Si–H", "length_Å": 1.77, "order": 0.4}, {"bond": "Ru–F", "length_Å": 2.027, "order": 0.32}], "forming": [{"bond": "Ru–H", "length_Å": 1.703, "order": 0.41}, {"bond": "F–Si", "length_Å": 1.827, "order": 0.36}], "moving_hydrogen's_intrinsic_charge_e": -0.21, "centre's_intrinsic_charge_e": 1.43, "atoms_Å": "Ru 0.000 0.000 0.000; F -0.355 1.429 -1.187; F 1.761 0.225 0.428; F -1.915 -0.634 -0.199; Si -1.670 -2.222 0.670; H -0.175 -1.344 1.031; H -1.379 -2.995 -0.553; H -3.092 -2.132 1.077; H -1.058 -2.980 1.806"}}, "rates": {"method": "Transition-state theory for this one path, with no tunnelling or recrossing, for a free precursor molecule in 100 Pa of the co-reactant. It's capped where the step or its reverse would outrun the collisions of hard spheres 5 Å across. Oxidative addition followed by reductive elimination, a common path on a centre with d electrons to spare, wasn't searched. It's the forward rate alone, in the high-pressure limit, so a small molecule at a reactor's pressure can be far slower, and a surface far faster. The rates aren't checked against measurements, and an error of 10 kJ/mol changes one 8-fold at 300 °C. The methods share their entropies, whose error can be tenfold too, and isn't in the spread.", "200 °C": {"log10_of_the_rate_per_s": {"ωB97M-V": 6.5, "PBE0-D3(BJ)": 6.9, "r²SCAN-D4": 6.9, "ωB97M(2)": 6.3, "CCSD(T)": 6.9}, "spread_across_methods_in_powers_of_ten": 0.6, "at the cap that the reactants' meeting sets": ["PBE0-D3(BJ)", "r²SCAN-D4", "CCSD(T)"], "in_ωB97M-V": {"set_by": "the saddle", "ΔH_kJ_per_mol": -35, "log10_of_the_prefactor_of_exp(−ΔH/RT)_per_s": 2.7}}, "300 °C": {"log10_of_the_rate_per_s": {"ωB97M-V": 5.9, "PBE0-D3(BJ)": 6.2, "r²SCAN-D4": 6.3, "ωB97M(2)": 5.7, "CCSD(T)": 6.3}, "spread_across_methods_in_powers_of_ten": 0.6, "in_ωB97M-V": {"set_by": "the saddle", "ΔH_kJ_per_mol": -34, "log10_of_the_prefactor_of_exp(−ΔH/RT)_per_s": 2.8}}, "400 °C": {"log10_of_the_rate_per_s": {"ωB97M-V": 5.5, "PBE0-D3(BJ)": 5.8, "r²SCAN-D4": 5.8, "ωB97M(2)": 5.3, "CCSD(T)": 5.8}, "spread_across_methods_in_powers_of_ten": 0.5, "in_ωB97M-V": {"set_by": "the saddle", "ΔH_kJ_per_mol": -34, "log10_of_the_prefactor_of_exp(−ΔH/RT)_per_s": 2.9}}}, "species": [{"species": "RuF3", "name": "ruthenium trifluoride", "formula": "F3Ru", "spin": "quartet", "⟨S²⟩_in_ωB97M-V": 3.758, "spins_tried": ["doublet", "quartet", "sextet"], "electronic_energies_of_other_low_spins_over_this_one_kJ_per_mol": {"doublet": {"ωB97M-V": 34.8, "PBE0-D3(BJ)": 48.3, "r²SCAN-D4": 55.3, "ωB97M(2)": 33.1}}, "starts_relaxed": {"by the learned potential": 54, "by DFT, until clearly higher": 15}, "in_PBE0-D3(BJ)": {"bonds_to_the_centre": [{"ligand": "F", "count": 1, "distances_Å": {"Ru–F": 1.857}, "bond_order": 0.76, "relaxed_force_constant_N_per_m": 408, "ligand's_intrinsic_charge_e": -0.5}, {"ligand": "F", "count": 2, "distances_Å": {"Ru–F": 1.842}, "bond_order": 0.71, "relaxed_force_constant_N_per_m": 435, "ligand's_intrinsic_charge_e": -0.53}], "angles_degrees": {"F–Ru–F": [98, 163]}, "centre's_charge_e": {"intrinsic": 1.57, "Bader": 1.77}, "centre's_intrinsic_spin_population": 2.6, "dipole_moment_D": 2.51, "highest_filled_level_eV": -8.29, "orbital_gap_eV": 3.76, "zero_point_energy_kJ_per_mol": 15.0, "entropy_at_298_K_J_per_mol_K": 321, "strongest_harmonic_infrared_bands_[cm⁻¹,km/mol]": [[144, 18], [194, 13], [645, 77], [678, 16], [700, 289]], "atoms_Å": "Ru 0.000 0.000 0.000; F 0.386 1.091 -1.453; F 1.616 0.137 0.873; F -1.727 -0.450 -0.456"}}, {"species": "SiH4", "name": "silane", "formula": "H4Si", "smiles": "[SiH4]", "spin": "singlet"}, {"species": "RuHF2", "name": "difluorohydridoruthenium", "formula": "HF2Ru", "spin": "quartet", "⟨S²⟩_in_ωB97M-V": 3.762, "spins_tried": ["doublet", "quartet", "sextet"], "electronic_energies_of_other_low_spins_over_this_one_kJ_per_mol": {"broken-symmetry doublet (a mixture of spins, with ⟨S²⟩ = 1.67 in ωB97M-V)": {"ωB97M-V": 59.1, "PBE0-D3(BJ)": 62.0, "r²SCAN-D4": 55.4, "ωB97M(2)": 62.3}}, "starts_relaxed": {"by the learned potential": 42, "by DFT, until clearly higher": 15}, "in_PBE0-D3(BJ)": {"bonds_to_the_centre": [{"ligand": "H", "count": 1, "distances_Å": {"Ru–H": 1.562}, "bond_order": 0.92, "relaxed_force_constant_N_per_m": 270, "ligand's_intrinsic_charge_e": -0.04}, {"ligand": "F", "count": 2, "distances_Å": {"Ru–F": 1.85}, "bond_order": 0.68, "relaxed_force_constant_N_per_m": 426, "ligand's_intrinsic_charge_e": -0.55}], "angles_degrees": {"F–Ru–F": [169], "F–Ru–H": [95]}, "centre's_charge_e": {"intrinsic": 1.14, "Bader": 1.33}, "centre's_intrinsic_spin_population": 2.72, "dipole_moment_D": 0.56, "highest_filled_level_eV": -8.23, "orbital_gap_eV": 4.41, "zero_point_energy_kJ_per_mol": 26.6, "entropy_at_298_K_J_per_mol_K": 295, "strongest_harmonic_infrared_bands_[cm⁻¹,km/mol]": [[178, 44], [593, 8], [647, 7], [701, 255], [2147, 22]], "atoms_Å": "Ru 0.000 0.000 0.000; H 0.323 0.925 -1.217; F 1.659 0.182 0.800; F -1.730 -0.386 -0.531"}}, {"species": "SiH3F", "name": "fluorosilane", "formula": "H3FSi", "spin": "singlet", "starts_relaxed": {"by the learned potential": 16, "by DFT, until clearly higher": 3}, "in_PBE0-D3(BJ)": {"bonds_to_the_centre": [{"ligand": "H", "count": 3, "distances_Å": {"Si–H": 1.481}, "bond_order": 0.93, "relaxed_force_constant_N_per_m": 290, "ligand's_intrinsic_charge_e": -0.15}, {"ligand": "F", "count": 1, "distances_Å": {"Si–F": 1.601}, "bond_order": 0.66, "relaxed_force_constant_N_per_m": 518, "ligand's_intrinsic_charge_e": -0.57}], "angles_degrees": {"F–Si–H": [108], "H–Si–H": [111]}, "centre's_charge_e": {"intrinsic": 1.01, "Bader": 2.88}, "dipole_moment_D": 1.3, "highest_filled_level_eV": -9.79, "orbital_gap_eV": 9.32, "zero_point_energy_kJ_per_mol": 71.4, "entropy_at_298_K_J_per_mol_K": 239, "strongest_harmonic_infrared_bands_[cm⁻¹,km/mol]": [[717, 103], [871, 65], [954, 155], [979, 183], [2250, 287]], "atoms_Å": "Si 0.000 0.000 0.000; H 0.004 1.118 -0.970; H -0.949 0.270 1.104; H 1.362 -0.237 0.529; F -0.480 -1.324 -0.762"}}], "run_times": ["search over shapes, conformers and spins, with the learned potential OrbMol-v2, 4 runs (4 to 5 atoms): 10 to 33 s each on 4 vCPUs (AMD EPYC, Intel Xeon).", "PBE0-D3(BJ) relaxations and vibrations, in the DFT code, 4 runs (4 to 5 atoms): 10 to 1,426 s each on 4 vCPUs (AMD EPYC).", "single points in four functionals, with PBE0's charges and bond orders, in the DFT code, 7 runs (4 to 9 atoms): 12 to 177 s each on 4 vCPUs (AMD EPYC).", "PBE0 single points without and with spin–orbit coupling, in the DFT code, 5 runs (4 to 9 atoms): 2 to 57 s each on 4 vCPUs (AMD EPYC).", "CCSD(T) in a triple-zeta basis, and MP2 in a quadruple-zeta one, in the DFT code, 2 runs (4 atoms): 33 to 167 s each on 8 vCPUs (AMD EPYC).", "CCSD(T) in a triple-zeta basis, and MP2 in a quadruple-zeta one, in the DFT code, 2 runs (5 atoms): 4 to 5 s each on 4 vCPUs (AMD EPYC).", "search for the saddle point, with the learned potential OrbMol-v2 (9 atoms): 135 s on 4 vCPUs (AMD EPYC).", "PBE0-D3(BJ) saddle search and vibrations, in the DFT code (9 atoms): 1,394 s on 4 vCPUs (AMD EPYC).", "CCSD(T) in a triple-zeta basis, and MP2 in a quadruple-zeta one, in the DFT code (9 atoms): 488 s on 16 vCPUs (AMD EPYC)."]}